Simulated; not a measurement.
{"formula": "KScSn2Cl8", "space_group": "P-1", "property": "electric field gradients and quadrupole couplings", "method": {"name": "r²SCAN+rVV10", "program": "dft", "known_error": "In our tests on 74 crystals, 83 quadrupole couplings of various elements lay typically 10% from the measured ones, and within 25% four times in five, though small ones can be far off."}, "notes": ["The gradients are for atoms at rest. Vzz is the tensor's principal value of largest size. A coupling is the size of eQVzz/h, for the isotope's tabulated quadrupole moment Q (Stone, IAEA, INDC(NDS)-0833, 2021). A site's number counts its element's sites in the structure's order.", "Spin–orbit coupling is left out, which can move the gradients at and beside Sn. In our tests it moved some heavy elements' by next to nothing, and Bi's in Bi₂Se₃ by over half.", "The remaining notes are on the crystal's structure and ground state.", "The gap of a halide in r²SCAN+rVV10 is typically 25 to 35% too narrow, by our tests."], "caution": "Some of these results are doubtful; see the notes after them.", "values": {"sites": {"K": {"Vzz_1e21_V_per_m2": -1.89, "asymmetry": 0.25, "isotope": "39K", "quadrupole_coupling_size_MHz": 2.75, "highest_NQR_line_MHz": 1.39}, "Sc": {"Vzz_1e21_V_per_m2": 2.32, "asymmetry": 0.69, "isotope": "45Sc", "quadrupole_coupling_size_MHz": 12.3, "highest_NQR_line_MHz": 2.51}, "Sn": {"Vzz_1e21_V_per_m2": -14.3, "asymmetry": 0.33}, "Cl1": {"Vzz_1e21_V_per_m2": 6.3, "asymmetry": 0.98, "isotope": "35Cl", "quadrupole_coupling_size_MHz": 12.4, "highest_NQR_line_MHz": 7.15}, "Cl2": {"Vzz_1e21_V_per_m2": 8.69, "asymmetry": 0.07, "Vzz_axis": "at 23° to its shortest bond (to Sc)", "isotope": "35Cl", "quadrupole_coupling_size_MHz": 17.2, "highest_NQR_line_MHz": 8.59}, "Cl3": {"Vzz_1e21_V_per_m2": -7.18, "asymmetry": 0.97, "Vzz_axis": "at 90° to its shortest bond (to Sc)", "isotope": "35Cl", "quadrupole_coupling_size_MHz": 14.2, "highest_NQR_line_MHz": 8.12}, "Cl4": {"Vzz_1e21_V_per_m2": 9.45, "asymmetry": 0.7, "Vzz_axis": "at 16° to its shortest bond (to Sn)", "isotope": "35Cl", "quadrupole_coupling_size_MHz": 18.7, "highest_NQR_line_MHz": 10.1}}}, "structure": {"cell": {"a": 6.003, "b": 6.923, "c": 8.051, "alpha": 92.63, "beta": 104.48, "gamma": 93.48}, "sites": [["K", "1a", 0, 0, 0], ["Sc", "1b", 0, 0, 0.5], ["Sn", "2i", 0.5309, 0.5751, 0.2669], ["Cl", "2i", 0.211, 0.2156, 0.3495], ["Cl", "2i", 0.1562, 0.7144, 0.3846], ["Cl", "2i", 0.3408, 0.0552, 0.7645], ["Cl", "2i", 0.2497, 0.6004, -0.0265]], "relaxed_in": "r²SCAN+rVV10", "starting_structure": "a calculated one from the Alexandria database"}, "ground_state": {"method": "r²SCAN+rVV10", "program": "dft", "energy_above_hull_meV_per_atom": 32, "magnetic_order": "none"}, "notes_on_the_results": {"notes": ["By Löwdin's projections, Cl2's p orbital along the axis of Vzz holds 1.72 electrons, and the two across it 1.89 each on average; Cl3's p orbital along the axis of Vzz holds 1.92 electrons, and the two across it 1.78 each on average; Cl4's p orbital along the axis of Vzz holds 1.68 electrons, and the two across it 1.88 each on average. These counts move charge from anions to cations, so they compare only between sites with like neighbours, and to about 0.03 electron. In our tests such counts followed large changes of a gradient, but not always those of about 10%.", "Where the asymmetry is near 1, Vzz's sign and axis say little.", "The remaining notes are on the crystal's structure and ground state.", "The crystal's relaxation moved far from the starting structure."]}, "run_times": {"this_property": ["r²SCAN+rVV10 single point with electric field gradients (12 atoms, 120 k-points): 12 s on 16 vCPUs (Intel Xeon).", "r²SCAN+rVV10 single point (12 atoms, 120 k-points): 14 s on 16 vCPUs (Intel Xeon).", "Together these used 6.9 vCPU-minutes."]}}